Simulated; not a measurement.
{"formula": "Sr2Ag3InSn4", "space_group": "P-4m2", "property": "electric field gradients and quadrupole couplings", "method": {"name": "r²SCAN", "program": "dft", "known_error": "In our tests on 74 crystals, 83 quadrupole couplings of various elements lay typically 10% from the measured ones, and within 25% four times in five, though small ones can be far off."}, "notes": ["The gradients are for atoms at rest. Vzz is the tensor's principal value of largest size. A coupling is the size of eQVzz/h, for the isotope's tabulated quadrupole moment Q (Stone, IAEA, INDC(NDS)-0833, 2021). A site's number counts its element's sites in the structure's order.", "Spin–orbit coupling is left out, which can move the gradients at and beside In and Sn. In our tests it moved some heavy elements' by next to nothing, and Bi's in Bi₂Se₃ by over half."], "caution": "Some of these results are doubtful; see the notes after them.", "structure": {"cell": {"a": 4.6, "c": 12.361}, "sites": [["Sr", "2g", 0, 0.5, 0.2548], ["Ag", "1a", 0, 0, 0], ["Ag", "2g", 0, 0.5, 0.6386], ["In", "1b", 0.5, 0.5, 0], ["Sn", "1c", 0.5, 0.5, 0.5], ["Sn", "1d", 0, 0, 0.5], ["Sn", "2g", 0, 0.5, 0.8573]], "relaxed_in": "r²SCAN", "starting_structure": "a calculated one from the Alexandria database"}, "values": {"sites": {"Sr": {"Vzz_1e21_V_per_m2": 2.39, "asymmetry": 0.48, "isotope": "87Sr", "quadrupole_coupling_size_MHz": 17.6, "highest_NQR_line_MHz": 2.88}, "Ag1": {"Vzz_1e21_V_per_m2": -4.38, "asymmetry": 0.0}, "Ag2": {"Vzz_1e21_V_per_m2": -5.01, "asymmetry": 0.22}, "In": {"Vzz_1e21_V_per_m2": -5.69, "asymmetry": 0.0, "Vzz_axis": "along c", "isotope": "115In", "quadrupole_coupling_size_MHz": 106, "highest_NQR_line_MHz": 17.7}, "Sn1": {"Vzz_1e21_V_per_m2": -16.8, "asymmetry": 0.0}, "Sn2": {"Vzz_1e21_V_per_m2": -17.5, "asymmetry": 0.0}, "Sn3": {"Vzz_1e21_V_per_m2": 5.8, "asymmetry": 0.96}}}, "ground_state": {"method": "r²SCAN", "program": "dft", "energy_above_hull_meV_per_atom": 0, "magnetic_order": "none"}, "notes_on_the_results": {"notes": ["By Löwdin's projections, In's p orbital along the axis of Vzz holds 0.75 electrons, and the two across it 0.71 each on average. These counts move charge from anions to cations, so they compare only between sites with like neighbours, and to about 0.03 electron. In our tests an imbalance of under 0.2 electron followed the gradient poorly.", "At Sr, Ag1, Ag2, Sn1, Sn2 and Sn3, a coarser mesh of k-points may change the gradient by up to a quarter, or by 0.04 × 10²¹ V/m² where it is small.", "Where the asymmetry is near 1, Vzz's sign and axis say little."]}, "run_times": {"this_property": ["r²SCAN single point with electric field gradients, 2 runs (10 atoms): 17 s (726 k-points) and 30 s (1,568 k-points) on 16 vCPUs (AMD EPYC).", "r²SCAN single point (10 atoms, 324 k-points): 45 s on 4 vCPUs (AMD EPYC).", "Together these used 16 vCPU-minutes."]}}